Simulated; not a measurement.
{"formula": "CuPtPS2", "space_group": "Cmc2_1", "property": "phonon spectrum", "method": {"name": "harmonic phonons by finite displacements in r²SCAN", "program": "The DFT code for the forces and phonopy 4.13 for the interpolation, with our own scripts for the force constants and sums", "known_error": "In our tests of r²SCAN on insulators without moments, the highest optical frequency at Γ, without any longitudinal shift, was typically 1.3% from the measured one (91 crystals) and the entropy at 298 K 1.2% (62), with nine in ten within about 6 and 4%, but one soft polar mode was 30% too low."}, "notes": ["The force constants are from frozen waves at 6 distinct wavevectors, on a superlattice that is at least 7 Å across.", "On a superlattice under 10 Å across the displacements may be off by 5% or more, since it has few of the long waves on which they rest.", "The sums over the modes are given whether or not the crystal survives to each temperature, and leave out anharmonicity and thermal expansion.", "An instability between the calculated wavevectors could be missed, as could a weak one to a uniform strain.", "The Debye temperature is that of a Debye spectrum with the same mean frequency, and can lie far from the usual one, which rests on the sound waves.", "The dispersion's lines are in the reciprocal axes of the conventional cell, and run from Γ up to the wave that doubles the primitive cell. A point with * is interpolated, which is least sure for the lowest branches, and can make a real mode imaginary. On a superlattice under 10 Å across, a low mode with * can be off by half or more, as one was in our test of HfVGe. Without the LO–TO splitting, its longitudinal modes may be too low at ζ = 0, and any interpolated point is less sure.", "Wavevectors q are in the reciprocal axes of the conventional cell. After ≡ comes the shortest equivalent one.", "The values leave out spin–orbit coupling.", "The remaining notes are on the crystal's structure and ground state.", "r²SCAN puts Cu's and Ag's filled d levels too high, so such a compound's gap is typically 0.6 to 1.1 eV too narrow, and can close."], "caution": "Some of these results are doubtful; see the notes after them.", "values": {"has_imaginary_modes": false, "highest_frequency_cm-1": 489, "optical_frequencies_at_gamma_cm-1": [87, 90, 94, 106, 116, 121, 149, 155, 167, 256, 262, 262, 266, 270, 287, 295, 308, 331, 335, 356, 358, 358, 360, 376, 437, 455, 481], "frequencies_at_zone_boundary_cm-1": {"q = (1, 0, 0) ≡ (0, 1, 0)": [34, 41, 80, 81, 89, 91, 108, 111, 126, 130, 154, 168, 256, 260, 266, 267, 276, 282, 301, 302, 329, 346, 352, 352, 358, 363, 379, 435, 460, 489], "q = (0, 0, 1/2)": [73, 73, 76, 76, 97, 97, 108, 108, 133, 133, 165, 165, 247, 247, 262, 262, 276, 276, 313, 313, 333, 333, 352, 352, 361, 361, 410, 410, 476, 476], "q = (1, 0, 1/2) ≡ (0, 1, 1/2)": [80, 80, 88, 88, 92, 92, 108, 108, 140, 140, 157, 157, 243, 243, 265, 265, 277, 277, 316, 316, 336, 336, 348, 348, 362, 362, 406, 406, 483, 483], "q = (1/2, 1/2, 0)": [89, 102, 111, 118, 124, 124, 128, 138, 142, 149, 168, 171, 244, 247, 293, 296, 313, 314, 319, 321, 322, 326, 335, 341, 378, 381, 406, 408, 457, 457], "q = (1/2, 1/2, 1/2)": [91, 91, 118, 118, 130, 130, 142, 142, 148, 148, 171, 171, 226, 226, 284, 284, 298, 298, 330, 330, 337, 337, 341, 341, 374, 374, 413, 413, 466, 466]}, "dispersion_cm-1": {"(ζ, 0, 0)": {"ζ = 0": [0, 0, 0, 87, 90, 94, 106, 116, 121, 149, 155, 167, 256, 262, 262, 266, 270, 287, 295, 308, 331, 335, 356, 358, 358, 360, 376, 437, 455, 481], "ζ = 1/2*": [89, 102, 109, 121, 124, 125, 127, 135, 146, 147, 168, 172, 244, 247, 293, 296, 313, 315, 317, 321, 324, 325, 336, 340, 379, 379, 407, 407, 457, 457], "ζ = 1": [34, 41, 80, 81, 89, 91, 108, 111, 126, 130, 154, 168, 256, 260, 266, 267, 276, 282, 301, 302, 329, 346, 352, 352, 358, 363, 379, 435, 460, 489]}, "(0, ζ, 0)": {"ζ = 0": [0, 0, 0, 87, 90, 94, 106, 116, 121, 149, 155, 167, 256, 262, 262, 266, 270, 287, 295, 308, 331, 335, 356, 358, 358, 360, 376, 437, 455, 481], "ζ = 1/2*": [23, 28, 55, 84, 86, 92, 107, 117, 121, 144, 152, 168, 256, 261, 264, 269, 270, 285, 297, 306, 330, 339, 353, 357, 358, 361, 378, 436, 458, 485], "ζ = 1": [34, 41, 80, 81, 89, 91, 108, 111, 126, 130, 154, 168, 256, 260, 266, 267, 276, 282, 301, 302, 329, 346, 352, 352, 358, 363, 379, 435, 460, 489]}, "(0, 0, ζ)": {"ζ = 0": [0, 0, 0, 87, 90, 94, 106, 116, 121, 149, 155, 167, 256, 262, 262, 266, 270, 287, 295, 308, 331, 335, 356, 358, 358, 360, 376, 437, 455, 481], "ζ = 1/4*": [38, 41, 82, 86, 95, 99, 102, 106, 117, 146, 160, 167, 252, 254, 262, 263, 272, 283, 301, 310, 333, 338, 351, 357, 359, 360, 387, 430, 463, 481], "ζ = 1/2": [73, 73, 76, 76, 97, 97, 108, 108, 133, 133, 165, 165, 247, 247, 262, 262, 276, 276, 313, 313, 333, 333, 352, 352, 361, 361, 410, 410, 476, 476]}}, "density_of_states": {"bin_width_cm-1": 25, "percent_of_modes": [0, 1, 2, 9, 11, 9, 8, 0, 0, 5, 4, 9, 8, 13, 6, 3, 4, 1, 5, 2]}, "mean_frequency_cm-1": 251, "mean_frequency_by_element_cm-1": {"Cu": 138, "Pt": 148, "P": 369, "S": 301}, "debye_temperature_of_the_mean_frequency_K": 482, "widest_gap_cm-1": 54, "branch_groups": [{"branches": 12, "range_cm-1": [0, 172], "kinetic_energy_percent": {"Pt": 44, "Cu": 44}}, {"branches": 16, "range_cm-1": [226, 437], "kinetic_energy_percent": {"S": 64, "P": 28}}, {"branches": 2, "range_cm-1": [451, 489], "kinetic_energy_percent": {"P": 62, "S": 38}}], "zero_point_energy_meV_per_atom": 46.7, "vibrational_free_energy_meV_per_atom": {"50 K": 46, "100 K": 44, "200 K": 31, "298 K": 9, "600 K": -98, "1000 K": -299}, "vibrational_entropy_J_per_K_mol_atoms": {"50 K": 1.9, "100 K": 7.1, "200 K": 17.4, "298 K": 25.5, "600 K": 41.6, "1000 K": 54.1}, "isochoric_heat_capacity_J_per_K_mol_atoms": {"50 K": 4.4, "100 K": 10.9, "200 K": 18.7, "298 K": 21.7, "600 K": 24.0, "1000 K": 24.6}, "isochoric_specific_heat_at_298_K_J_per_g_K": 0.306, "mean_on_site_force_constant_N_per_m": {"Cu": 88, "Pt": 305, "P": 263, "S": 184}, "rms_displacement_along_one_axis_at_298_K_Å": {"Cu": 0.098, "Pt": 0.057, "P": 0.063, "S": 0.072}, "rms_displacement_along_one_axis_at_0_K_Å": {"Cu": 0.048, "Pt": 0.027, "P": 0.041, "S": 0.045}, "rms_displacement_by_axis_at_298_K_Å": {"Cu": {"a": 0.102, "b": 0.09, "c": 0.102}, "Pt": {"a": 0.057, "b": 0.057, "c": 0.057}, "P": {"a": 0.063, "b": 0.065, "c": 0.062}, "S": {"a": 0.075, "b": 0.069, "c": 0.073}}}, "structure": {"cell": {"a": 3.684, "b": 15.705, "c": 5.734}, "sites": [["Cu", "4a", 0, 0.0501, 0], ["Pt", "4a", 0, 0.3177, 0.017], ["P", "4a", 0, 0.2685, 0.4093], ["S", "4a", 0, 0.0846, 0.621], ["S", "4a", 0, 0.3784, 0.628]], "relaxed_in": "r²SCAN", "starting_structure": "a calculated one, made by putting other elements into a structure from the Materials Project or the Crystallography Open Database and relaxing it with the learned potential PET-OMat"}, "ground_state": {"method": "r²SCAN", "program": "dft", "energy_above_hull_meV_per_atom": 0, "magnetic_order": "none"}, "notes_on_the_results": {"notes": ["With so small a gap the electrons are smeared by 0.15 eV, as a metal's are, which can put some of them across it.", "The band gap in r²SCAN is too small for Born charges, so the LO–TO splitting is left out near Γ, and the top of each band of modes may be too low. So may the highest frequency, and any gap between the bands may be too wide or not be real.", "The zone's boundary is listed only where a wave doubles the cell. The softest mode there has 58% of its kinetic energy on Pt, 17% on Cu and 16% on S, and moves the atoms mostly along c."]}, "run_times": {"this_property": ["r²SCAN single point (10 atoms, 384 k-points): 33 s on 4 vCPUs (AMD EPYC).", "r²SCAN single point, 80 runs: from 10 s (10 atoms, 384 k-points) to 40 s (20 atoms, 192 k-points) on 16 vCPUs (AMD EPYC), summing to 38 min.", "phonopy, phonon spectrum and thermal properties from given force constants (10 atoms): 2 s on 4 vCPUs (AMD EPYC).", "phonopy, phonon density of states from given force constants (10 atoms): 1 s on 4 vCPUs (AMD EPYC).", "phonopy, phonon dispersion from given force constants (10 atoms): 1 s on 4 vCPUs (AMD EPYC).", "Together these used 10 vCPU-hours."]}}